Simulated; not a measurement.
{"formula": "Eu3Sb4S9", "space_group": "Pnma", "property": "a calculation that gave no result", "of": "an insulator's band gap by Slater's half-occupation idea, a semilocal stand-in for GW", "method": {"name": "the DFT-1/2 method, starting from the crystal as relaxed in r²SCAN", "program": "VASP 6.6.1", "in_general": "Ferreira, Marques and Teles's method (2008) adds to PBEsol the change in an atom's potential on losing half an electron, cut off to give the widest gap. It is self-consistent, without spin–orbit coupling. Against Tran and Blaha's measured gaps (2017), ours average 0.3 eV too wide for 32 semiconductors (at worst 1.0), and too narrow for five wide-gap oxides (0.5), seven wide-gap halides (1.0), and copper(I) oxide and halides (0.9). Quantum ESPRESSO 7.5's atomic code gives that change in the potential, and VASP the levels. Our own scripts trim the change, add it to the PAW data, choose the shells and radii, and find the band edges."}, "notes": ["Its times may leave out other runs that it had begun."], "structure": {"cell": {"a": 16.271, "b": 4.006, "c": 24.175}, "sites": [["Eu", "4c", 0.0534, 0.25, 0.2321], ["Eu", "4c", 0.1234, 0.25, 0.0559], ["Eu", "4c", 0.3239, 0.25, 0.1769], ["Sb", "4c", 0.0931, 0.25, 0.8981], ["Sb", "4c", 0.1633, 0.25, 0.5106], ["Sb", "4c", 0.2538, 0.25, 0.8208], ["Sb", "4c", 0.4699, 0.25, 0.8886], ["S", "4c", 0.0425, 0.25, 0.7007], ["S", "4c", 0.1328, 0.25, 0.3434], ["S", "4c", 0.2501, 0.25, 0.5934], ["S", "4c", 0.2571, 0.25, 0.9696], ["S", "4c", 0.299, 0.25, 0.7244], ["S", "4c", 0.3594, 0.25, 0.3023], ["S", "4c", 0.4355, 0.25, 0.0759], ["S", "4c", 0.4373, 0.25, 0.4644], ["S", "4c", 0.4515, 0.25, 0.6365]], "relaxed_in": "r²SCAN", "starting_structure": "a measured one from the Crystallography Open Database"}, "notes_on_the_results": {"notes": ["It was stopped before it finished."]}, "run_times": {"this_calculation": ["VASP, PBEsol-1/2 ground state and band-edge search, with the coarser runs that choose the correction, unfinished (64 atoms, 20 k-points, spin-polarised): 20 h on 60 vCPUs (AMD EPYC)."]}}